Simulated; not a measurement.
{"formula": "K3NpMo2O10", "space_group": "P-1", "property": "relaxed structure and formation energy", "method": {"name": "r²SCAN", "program": "dft", "known_error": "On compounds of Pa to Cm in our tests, with or without rVV10, it missed over 50 measured formation enthalpies by 0.07 to 0.08 eV per atom and 147 volumes by 2.2% on average."}, "notes": ["The values with spin–orbit coupling rest on a further run, with no atom moved and the spins started along c. All the others leave it out. With Pa to Cm we haven't tested the coupling's effect on the formation energy against measurement, and it can differ much between functionals and between programs.", "The hull is built from a list of measured and predicted phases of these elements, in the same method. Most of those were relaxed by a learned potential and then loosely by DFT, which in a few left the potential's cell as it was.", "In our tests the cohesive energies of 22 transition metals missed by 0.4 eV per atom on average, and a compound carries its elements' errors in proportion.", "In our tests the cohesive energies of Th to Cm missed by up to 1 eV per atom.", "A label such as K1 counts that element's sites, in the structure's order.", "The formation energy is relative to bcc K, α-Np, bcc Mo and O₂ molecules.", "Our list of phases has no other structure of this formula, so none was compared.", "A partly filled 5f shell has several states in r²SCAN, and a calculation can end in one that is up to 0.1 eV per atom above the lowest, with another gap and another ranking of the magnetic orders.", "The moments on neptunium are the spins alone, without the orbital moment, which opposes the spin and is usually as large or larger. The real moments on neptunium, and their order, may be quite different, or they may vanish.", "Neptunium has no stable isotope, so this crystal is radioactive.", "With spin–orbit coupling a gap in r²SCAN is usually too narrow, so it needn't be nearer the real one than the gap without.", "r²SCAN can choose the wrong magnetic order, or give one to a crystal that really has none."], "caution": "Some of these results are doubtful; see the notes after them.", "structure": {"cell": {"a": 7.391, "b": 7.904, "c": 10.304, "alpha": 91.33, "beta": 94.51, "gamma": 109.4}, "sites": [["K", "2i", 0.212, 0.3409, 0.2311], ["K", "2i", 0.268, 0.6218, 0.5954], ["K", "2i", 0.2809, 0.1178, 0.9299], ["Np", "2i", 0.1421, 0.797, 0.2614], ["Mo", "2i", 0.2505, 0.6108, 0.938], ["Mo", "2i", 0.3026, 0.1284, 0.5738], ["O", "2i", 0.0864, 0.383, 0.9229], ["O", "2i", 0.0984, 0.5865, 0.3465], ["O", "2i", 0.1725, 0.1927, 0.6936], ["O", "2i", 0.165, 0.7572, 0.846], ["O", "2i", 0.167, 0.9219, 0.4888], ["O", "2i", 0.1727, 1.0008, 0.171], ["O", "2i", 0.3186, 0.6932, 0.104], ["O", "2i", 0.3664, 0.2993, 0.4643], ["O", "2i", 0.4615, 0.6143, 0.8717], ["O", "2i", 0.4855, 0.8951, 0.3479]], "relaxed_in": "r²SCAN", "before_relaxation": {"source": "a calculated one from the Materials Project", "space_group": "P-1", "cell": {"a": 7.494, "b": 8.075, "c": 10.459, "alpha": 91.98, "beta": 94.27, "gamma": 109.09}, "sites": [["K", "2i", 0.2122, 0.3372, 0.2341], ["K", "2i", 0.2665, 0.618, 0.593], ["K", "2i", 0.2808, 0.1143, 0.9281], ["Np", "2i", 0.1445, 0.7964, 0.2604], ["Mo", "2i", 0.2496, 0.6089, 0.9358], ["Mo", "2i", 0.3029, 0.1291, 0.5749], ["O", "2i", 0.0868, 0.3821, 0.9186], ["O", "2i", 0.1008, 0.589, 0.3454], ["O", "2i", 0.1633, 0.1858, 0.6932], ["O", "2i", 0.1632, 0.754, 0.8444], ["O", "2i", 0.1754, 0.9249, 0.4845], ["O", "2i", 0.1763, 0.9979, 0.171], ["O", "2i", 0.3157, 0.6926, 0.1026], ["O", "2i", 0.3671, 0.3015, 0.4683], ["O", "2i", 0.4619, 0.6133, 0.8693], ["O", "2i", 0.4853, 0.8905, 0.3433]]}}, "values": {"formation_energy_eV_per_atom": -2.518, "energy_above_hull_meV_per_atom": 0, "cohesive_energy_eV_per_atom": 5.43, "band_gap_eV": 1.92, "gap_is_direct": true, "least_direct_gap_eV": 1.92, "density_g_per_cm3": 4.15, "volume_Å3_per_atom": 17.66, "magnetic_order": "antiferromagnetic", "kind_of_order_is_decided_in_this_method": false, "net_moment_μB_per_formula_unit": 0.0, "formation_energy_with_spin_orbit_eV_per_atom": -2.521, "band_gap_with_spin_orbit_eV": 1.74, "dimensions_of_bonding": 3, "is_polar": false, "nearest_neighbours_Å": {"Mo–O": 1.74, "Np–O": 1.84, "K–O": 2.63}, "neighbours": {"K1": "7 O at 2.63 to 3.29 Å [1 more O at 3.87 Å]", "K2": "9 O at 2.69 to 3.51 Å [1 more O at 3.65 Å]", "K3": "7 O at 2.65 to 3.24 Å [1 more O at 3.47 Å]", "Np": "7 O (2 at 1.84 and 5 at 2.43 to 2.50 Å, the nearest two 177° apart) [distorted NpO₇ pentagonal bipyramid]", "Mo1 and Mo2": "4 O at 1.74 to 1.80 Å [MoO₄ tetrahedron, angles 105 to 113°]", "O1 and O3": "1 Mo at 1.79 to 1.80 Å, 1 Np at 2.43 to 2.50 Å and 2 K (1 at 2.65 to 2.91 and 1 at 3.29 to 3.42 Å)", "O2": "1 Np at 1.84 Å and 3 K (1 at 2.65, 1 at 2.73 and 1 at 2.78 Å)", "O4": "1 Mo at 1.75 Å and 3 K (1 at 2.68, 1 at 2.78 and 1 at 3.02 Å)", "O5": "1 Mo at 1.77 Å, 1 Np at 2.49 Å and 1 K at 2.93 Å", "O6": "1 Np at 1.84 Å and 3 K (1 at 2.66, 1 at 2.76 and 1 at 3.24 Å)", "O7": "1 Mo at 1.79 Å, 1 Np at 2.45 Å and 2 K at 2.89 and 2.99 Å", "O8": "1 Mo at 1.75 Å and 3 K (1 at 2.65, 1 at 2.69 and 1 at 3.17 Å)", "O9": "1 Mo at 1.74 Å and 3 K (1 at 2.63, 1 at 2.97 and 1 at 3.09 Å)", "O10": "1 Mo at 1.77 Å and 1 Np at 2.48 Å"}, "shortest_distances_of_other_pairs_Å": {"K–Mo": 3.54, "K–K": 3.69, "K–Np": 3.82, "Np–Mo": 3.86, "Mo–Mo": 3.87}, "lowest_mixture_of_other_formulas": [{"formula": "K2Mo2O7", "space_group": "P-1", "share_of_atoms": 0.516, "formation_energy_eV_per_atom": -2.25, "structure_is_from": "the Materials Project"}, {"formula": "K2MoO4", "space_group": "C2/m", "share_of_atoms": 0.219, "formation_energy_eV_per_atom": -2.282, "structure_is_from": "the Materials Project"}, {"formula": "K2Np2O7", "space_group": "Imma", "share_of_atoms": 0.172, "formation_energy_eV_per_atom": -2.895, "structure_is_from": "Alexandria"}, {"formula": "NpO2", "space_group": "Fm-3m", "share_of_atoms": 0.094, "formation_energy_eV_per_atom": -3.689, "structure_is_from": "the Materials Project"}], "energy_above_that_mixture_meV_per_atom": -16}, "notes_on_the_results": {"notes": ["DFT reaches this structure both by itself and after a learned potential has taken the relaxation's first steps. No distortion of lower symmetry was looked for, except any that an order of spins or orbitals brings, so the crystal may be unstable against one.", "Through its 7 O, Np shares corners with 5 Mo. Through its 4 O, Mo1 shares corners with 2 Np. Through its 4 O, Mo2 shares corners with 3 Np. That count leaves out K.", "The relaxed crystal is itself among the listed phases, one from the Materials Project, and the Materials Project or the COD lists a sample in its space group.", "The magnetic order is undecided, since the lowest states are too close to rank with confidence.", "The band gap is direct, at Γ. The valence bands are as high at the zone-boundary point k = (0, 0.5, −0.5), to within 0.01 eV. The conduction bands are as low at a point near k = (0.17, 0.03, −0.08), to within 0.01 eV. r²SCAN puts the filled 5f levels of neptunium too high and the empty ones too low, so the real gap may be much wider than r²SCAN's, as it was by 1.5 to 2 eV in our tests of three dioxides. Here k is in the reciprocal axes of the conventional cell."]}, "run_times": {"relaxation_and_ground_state": ["The learned potential PET-OMat, first guess at the structure, which DFT may not use (32 atoms): 15 s on 4 vCPUs (Intel Xeon).", "r²SCAN single point, 42 runs: from 19 s (32 atoms, 18 k-points, spin-polarised, light settings) to 13 min (64 atoms, 12 k-points, spin-polarised, light settings) on 16 vCPUs, summing to 2.2 h.", "r²SCAN single point, 2 runs (32 atoms, 75 k-points, spin-polarised): 3.1 to 5.7 min each on 32 vCPUs.", "r²SCAN relaxation, 2 runs (32 atoms, spin-polarised): 2.9 min (12 k-points, 7 steps) and 7.2 min (18 k-points, 12 steps) on 16 vCPUs.", "r²SCAN single point with band energies, 2 runs (32 atoms, 75 k-points, spin-polarised): 4.0 min (bands at 89 k-points) and 9.1 min (bands at 83 k-points) on 32 vCPUs.", "r²SCAN single point with band energies (32 atoms, 12 k-points, bands at 14 k-points, spin-polarised): 2.7 min on 16 vCPUs (AMD EPYC).", "r²SCAN+SOC single point with band energies, 2 runs (32 atoms, 12 k-points): 13 min (bands at 14 k-points) and 2.7 h (with a search for the band edges over many further k-points) on 16 vCPUs.", "Together these used 97 vCPU-hours."]}}